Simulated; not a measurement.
{"formula": "V6C5", "space_group": "P3_112", "property": "surface energy and work function", "of": {"face": "(0 0 0 1)", "termination": "half a plane of C, with 3 V at 1.24 Å beneath it as cut"}, "method": {"name": "r²SCAN on a slab", "program": "dft", "known_error": "In our r²SCAN tests, work functions were 0.2 eV too low on average and up to 0.7 (37 faces of 16 crystals), and five elements' mean surface energies within 21% of measurement; compounds' are untested."}, "notes": ["The surface stress is rough: in our test on one face of a metal, it went from 0.8 to 1.9 N/m with the mesh and the thickness.", "The cut leaves half of one plane on each side, and a face that ends in a whole plane can have very different values.", "The cut breaks 40.2 V–V (2.82 to 3.17 Å) and 26.8 V–C (2.02 to 2.08 Å) bonds per nm², for the two new faces together.", "The slab is bare and stoichiometric. A learned potential (PET-OMat) chose its cut and starting positions, from which r²SCAN relaxed it. A reconstruction may have been missed, and no other thickness was tried."], "caution": "The crystal's structure or ground state is in some doubt; see the notes after the results.", "values": {"surface_energy_J_per_m2": 3.5, "work_function_eV": 5.23, "tensile_surface_stress_averaged_over_directions_N_per_m": 1.4, "outer_atoms_move_out_from_slab_middle_A": {"C": -0.16}}, "structure": {"cell": {"a": 5.083, "c": 14.3}, "sites": [["V", "6c", 0.1357, 0.2475, 0.4094], ["V", "6c", 0.1109, 0.5844, 0.2509], ["V", "6c", 0.4719, 0.2223, 0.2518], ["C", "3a", 0.1078, 0.8922, "1/3"], ["C", "3a", 0.4439, 0.5561, "1/3"], ["C", "3a", 0.7798, 0.2202, "1/3"], ["C", "3b", 0.4461, 0.5539, "5/6"], ["C", "3b", 0.7798, 0.2202, "5/6"]], "relaxed_in": "r²SCAN", "starting_structure": "a measured one from the Crystallography Open Database", "slab": {"atoms": 66, "thickness_A": 14.3, "surface_cell": {"a": 5.08, "b": 8.8, "gamma": 90.0}}}, "ground_state": {"method": "r²SCAN", "program": "dft", "energy_above_hull_meV_per_atom": 0, "magnetic_order": "none"}, "notes_on_the_results": {"notes": ["Another cut of this face gives 3.82 J/m², as the mean of its two sides.", "Another cut of this face gives 3.38 J/m², as the mean of its two sides.", "The remaining notes are on the crystal's structure and ground state.", "Learned potentials relaxed some other structures of this formula and put them higher, and DFT didn't calculate them, so one may still be lower."]}, "run_times": {"this_property": ["The learned potential PET-OMat, first guess at the structure, which DFT may not use (33 atoms): 7 s on 4 vCPUs (Intel Xeon).", "The learned potential PET-OMat, screening and relaxations of candidate slabs, 4 runs: from 69 s (at most 112 atoms, 1 face) to 3.0 min (at most 200 atoms, 10 faces) on 16 vCPUs, summing to 8.0 min.", "r²SCAN relaxation in a fixed cell, 6 runs (cell with vacuum): from 61 s (33 atoms, 64 k-points, 5 steps) to 6.8 min (165 atoms, 15 k-points, 5 steps) on 16 vCPUs (AMD EPYC), summing to 16 min.", "r²SCAN single point, 9 runs: from 40 s (33 atoms, 605 k-points) to 4.4 min (165 atoms, 28 k-points, cell with vacuum) on 16 vCPUs (AMD EPYC), summing to 20 min.", "r²SCAN single point (33 atoms, 896 k-points): 11 s on one H100 GPU.", "Together these used 12 vCPU-hours and 11 s of an H100.", "These runs were for 6 cuts of its faces together."]}}